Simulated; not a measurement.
{"formula": "Sr5Cu2O8", "space_group": "I4/mmm", "property": "electric field gradients and quadrupole couplings", "method": {"name": "r²SCAN", "program": "dft", "known_error": "In our tests on 74 crystals, 83 quadrupole couplings of various elements lay typically 10% from the measured ones, and within 25% four times in five, though small ones can be far off."}, "notes": ["The gradients are for atoms at rest. Vzz is the tensor's principal value of largest size. A coupling is the size of eQVzz/h, for the isotope's tabulated quadrupole moment Q (Stone, IAEA, INDC(NDS)-0833, 2021). A site's number counts its element's sites in the structure's order.", "The remaining notes are on the crystal's structure and ground state.", "In our tests on oxides and fluorides of Cu or Ag that is beyond divalent, the gap in r²SCAN was typically 45 to 65% narrower than HSE06's, which may itself be too wide."], "values": {"sites": {"Sr1": {"Vzz_1e21_V_per_m2": -2.34, "asymmetry": 0.0, "isotope": "87Sr", "quadrupole_coupling_size_MHz": 17.2, "highest_NQR_line_MHz": 2.87}, "Sr2": {"Vzz_1e21_V_per_m2": 9.4, "asymmetry": 0.21, "isotope": "87Sr", "quadrupole_coupling_size_MHz": 69.3, "highest_NQR_line_MHz": 11.5}, "Cu": {"Vzz_1e21_V_per_m2": -9.67, "asymmetry": 0.0, "Vzz_axis": "along c", "isotope": "63Cu", "quadrupole_coupling_size_MHz": 51.5, "highest_NQR_line_MHz": 25.7}, "O": {"Vzz_1e21_V_per_m2": 12.7, "asymmetry": 0.26, "isotope": "17O", "quadrupole_coupling_size_MHz": 7.87, "highest_NQR_line_MHz": 2.33}}}, "structure": {"cell": {"a": 8.067, "c": 6.519}, "sites": [["Sr", "2a", 0, 0, 0], ["Sr", "8h", 0.2761, 0.2761, 0], ["Cu", "4d", 0, 0.5, 0.25], ["O", "16n", 0, 0.2689, 0.2344]], "relaxed_in": "r²SCAN", "starting_structure": "a calculated one, made by putting other elements into a structure from the Materials Project or the Crystallography Open Database and relaxing it with the learned potential PET-OMat"}, "ground_state": {"method": "r²SCAN", "program": "dft", "energy_above_hull_meV_per_atom": 36, "magnetic_order": "none"}, "notes_on_the_results": {"notes": ["By Löwdin's projections, Cu's d orbitals hold 9.19 electrons, and dxy + dx²−y² − (dxz + dyz)/2 − dz² is −0.64, with z along the axis of Vzz. These counts move charge from anions to cations, so they compare only between sites with like neighbours, and to about 0.03 electron. A positive imbalance makes Vzz more positive, but uneven p orbitals, which aren't counted, often outweigh it."]}, "run_times": {"this_property": ["r²SCAN single point with electric field gradients (15 atoms, 192 k-points): 10 s on 4 vCPUs (AMD EPYC).", "r²SCAN single point (15 atoms, 192 k-points): 14 s on 4 vCPUs (AMD EPYC).", "Together these used 96 vCPU-seconds."]}}